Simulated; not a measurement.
{"formula": "RbVBr5", "space_group": "Imm2", "property": "electric field gradients and quadrupole couplings", "method": {"name": "r²SCAN+U+rVV10 (U = 1 eV on V)", "program": "dft", "known_error": "In our tests on 74 crystals, none a known magnet or with a U, 83 quadrupole couplings lay typically 10% from the measured ones, but small ones can be far off, and in four salts with nearly degenerate d orbitals Fe's Mössbauer splittings were mostly 1.6 to 3 times too large."}, "notes": ["The gradients are for atoms at rest. Vzz is the tensor's principal value of largest size. A coupling is the size of eQVzz/h, for the isotope's tabulated quadrupole moment Q (Stone, IAEA, INDC(NDS)-0833, 2021). A site's number counts its element's sites in the structure's order.", "The gradients are those of the magnetic state, whose order, uneven filling of the orbitals or slight distortion can give a site a gradient or an asymmetry that the structure's symmetry forbids. Where it makes a site's atoms differ, the largest is given. An NQR line leaves out the hyperfine field of that order, which would split it.", "The remaining notes are on the crystal's structure and ground state.", "In our tests on five chlorides and bromides, the gap in r²SCAN with a U was up to 1.5 eV too narrow.", "r²SCAN+U+rVV10 can choose the wrong magnetic order, or give one to a crystal that really has none.", "A U can give moments to a compound with one d electron that really has none, as it does the metal SrVO₃, and VO₂, whose ions really pair."], "caution": "Some of these results are doubtful; see the notes after them.", "structure": {"cell": {"a": 7.533, "b": 8.568, "c": 8.618}, "sites": [["Rb", "2a", 0, 0, 0], ["V", "2b", 0, 0.5, 0.3048], ["Br", "2b", 0, 0.5, 0.5839], ["Br", "4c", 0.239, 0, 0.6577], ["Br", "4d", 0, 0.2135, 0.3209]], "relaxed_in": "r²SCAN+U+rVV10 (U = 1 eV on V)", "starting_structure": "a calculated one from the Alexandria database"}, "values": {"sites": {"Rb": {"Vzz_1e21_V_per_m2": -4.4, "asymmetry": 0.03, "isotope": "87Rb", "quadrupole_coupling_size_MHz": 14.2, "highest_NQR_line_MHz": 7.1}, "V": {"Vzz_1e21_V_per_m2": 11.0, "asymmetry": 0.27, "isotope": "51V", "quadrupole_coupling_size_MHz": 13.8, "highest_NQR_line_MHz": 2.94}, "Br1": {"Vzz_1e21_V_per_m2": -31.6, "asymmetry": 0.69, "Vzz_axis": "along b", "isotope": "79Br", "quadrupole_coupling_size_MHz": 236, "highest_NQR_line_MHz": 127}, "Br2": {"Vzz_1e21_V_per_m2": 26.4, "asymmetry": 0.87, "Vzz_axis": "towards a neighbouring V", "isotope": "79Br", "quadrupole_coupling_size_MHz": 197, "highest_NQR_line_MHz": 110}, "Br3": {"Vzz_1e21_V_per_m2": 22.4, "asymmetry": 0.58, "Vzz_axis": "towards a neighbouring V", "isotope": "79Br", "quadrupole_coupling_size_MHz": 167, "highest_NQR_line_MHz": 88.1}}}, "ground_state": {"method": "r²SCAN+U+rVV10", "program": "dft", "energy_above_hull_meV_per_atom": 156, "magnetic_order": "ferromagnetic", "kind_of_order_is_decided_in_this_method": false}, "notes_on_the_results": {"notes": ["By Löwdin's projections, Br1's p orbital along the axis of Vzz holds 1.96 electrons, and the two across it 1.72 each on average; Br2's p orbital along the axis of Vzz holds 1.59 electrons, and the two across it 1.86 each on average; Br3's p orbital along the axis of Vzz holds 1.68 electrons, and the two across it 1.89 each on average. These counts move charge from anions to cations, so they compare only between sites with like neighbours, and to about 0.03 electron. In our tests such counts followed large changes of a gradient, but not always those of about 10%.", "Where the asymmetry is near 1, Vzz's sign and axis say little.", "The remaining notes are on the crystal's structure and ground state.", "The magnetic order is undecided, since the lowest states are too close to rank with confidence. The spins lie 7.1 Å or more apart and hardly couple, so they would be paramagnetic at all but the lowest temperatures.", "The gap depends on the order: in r²SCAN+U+rVV10 and on the same k-points, another state, with opposed spins and no net moment, has a gap that is 0.14 eV wider.", "The electrons with a U may settle in several states, and this is the lowest that a search found in this cell."]}, "run_times": {"this_property": ["r²SCAN+U+rVV10 single point with electric field gradients (7 atoms, 256 k-points, spin-polarised): 35 s on 16 vCPUs (Intel Xeon).", "r²SCAN+U+rVV10 single point (7 atoms, 256 k-points, spin-polarised): 33 s on 16 vCPUs (Intel Xeon).", "Together these used 18 vCPU-minutes."]}}